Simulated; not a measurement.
{"formula": "V2MoO8", "space_group": "Cm", "property": "second-order optical susceptibility", "method": {"name": "r²SCAN perturbation theory to third order, for the electrons at low frequency with the ions held, on the structure from r²SCAN+rVV10", "program": "The DFT code, with our own scripts for the figures over directions", "known_error": "In our tests on CdTe, ZnGeP₂, GaAs and ZnO, whose gaps in r²SCAN are under 1.5 eV, the largest entries were 1.2, 1.2, 1.35 and 3.2 times those measured with infrared light (ZnO's by Zu et al., arXiv:2304.14532), and a smaller entry was far rougher."}, "notes": ["The response has local fields but no excitons, and keeps r²SCAN's own gap, which is about 1.3 eV on its k-mesh, though a mesh can miss the band edges.", "d is half of χ⁽²⁾, in Voigt's notation with x, y and z along a, b and c. Symmetry, and Kleinman's at low frequency, gives the entries that aren't listed, and all change sign in the inverted crystal.", "A powder's d is Kurtz and Perry's root mean square over orientations, which ignores phase matching. The largest d is a size, without its sign.", "Miller's ratio is the powder's d over the cube of the mean linear susceptibility.", "A direction in square brackets is a lattice vector's.", "The remaining notes are on the crystal's structure and ground state.", "The gap in r²SCAN+rVV10 is typically 20 to 30% too narrow, by our tests."], "caution": "Some of these results are doubtful; see the notes after them.", "values": {"powder_d_pm_per_V": 8.17, "largest_d_with_pump_and_harmonic_polarised_alike_pm_per_V": 13.2, "light_polarised_for_that_d": "along [102]", "d_pm_per_V": {"d11": 9.08, "d32": 8.25, "d31": 6.22, "d12": -2.5, "d33": 0.54, "d13": -0.22}, "refractive_indices_for_light_polarised": {"at θ = 4° from z and φ = 0° from x": 1.983, "along b": 2.543, "at θ = 86° from z and φ = 180° from x": 2.608}, "miller_ratio_pm_per_V": 0.077}, "structure": {"cell": {"a": 18.887, "b": 3.633, "c": 4.149, "beta": 89.89}, "sites": [["V", "2a", 0, 0, 0], ["V", "2a", 0.3788, 0, 0.7864], ["Mo", "2a", 0.1889, 0, 0.8064], ["O", "2a", 0.0019, 0, 0.3804], ["O", "2a", 0.0907, 0, 0.891], ["O", "2a", 0.1891, 0, 0.3983], ["O", "2a", 0.2881, 0, 0.8865], ["O", "2a", 0.3781, 0, 0.4059], ["O", "2a", 0.4812, 0, 0.9015], ["O", "2a", 0.6897, 0, 0.9081], ["O", "2a", 0.8983, 0, 0.8864]], "relaxed_in": "r²SCAN+rVV10", "starting_structure": "a calculated one from the Alexandria database"}, "ground_state": {"method": "r²SCAN+rVV10", "program": "dft", "energy_above_hull_meV_per_atom": 31, "magnetic_order": "none"}, "notes_on_the_results": {"notes": ["A vibration at Γ is imaginary, at 117i cm⁻¹, so in r²SCAN+rVV10 the crystal would distort, unless zero-point motion or heat holds it. The values are for the structure as it stands."]}, "run_times": {"this_property": ["r²SCAN DFPT Raman tensors and χ⁽²⁾ with their ground state (11 atoms, 64 k-points, further k-points of its own for the field's response): 99 s on 16 vCPUs (AMD EPYC)."]}}